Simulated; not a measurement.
{"material": "amorphous Si₈₁P₁₉ oxide", "family": "silicate glasses and oxynitrides", "design": {"base": "Si", "second": "P", "second_percent": 19, "third": null, "third_percent": 0, "fourth": null, "fourth_percent": 0, "nitrogen": 0}, "nominal_atomic_percent": {"O": 67.69, "P": 6.14, "Si": 26.17}, "method": "One cell of this glass, which learned potentials quenched from the melt and DFT then relaxed. One cell's values scatter about the glass's. Springs kept the hot anions from pairing. So fast a quench leaves more disorder than a real glass has, and the composition may really crystallise or unmix. VASP then calculated the cells in r²SCAN+rVV10 at one k-point, without spin. A learned potential proposes how the ions follow a strain or a field, and directions in which it slides are pinned. That can leave one cell's modulus a fifth too high. The moduli are Voigt's averages, an upper bound. Neighbours are counted within 1.32 times the cation's usual distance to its three nearest anions, and their means are over the cations. The mean bond length averages each kind of bond's median. The formation energy is from the elements' crystals and molecules, with no correction. The electrons' responses are plain r²SCAN's. The spectrum is of independent electrons on a finer mesh, with the empty bands raised by HSE06's shift. Tauc's line is fitted where α is 30,000 to 200,000 per cm, and no gap is given where it ends well below the cells' lowest transitions. The index is at 633 nm, from ε∞ in a finite field, with that spectrum's dispersion.", "check_against_measurements": {"summary": "Against measurements on dense films and bulk glasses of oxides and oxynitrides, this method's mean error, and its root-mean-square error in a change, were: density 1% low and 5% (45 cases); Young's modulus 18% low and 21% (29 cases); index 1% high and 3% (34 cases); dielectric constant κ 3% low and 37% (76 cases); Tauc gap 13% low and 23% (31 cases, and 1 with no value). Over amorphous materials of all sorts, they were 1% high and 2% for 50 bond lengths, and 1% high and 13% for 53 coordination numbers. No formation energy or thermal conductivity was compared.", "properties": {"density": {"bar": "met", "least_change_taken_as_resolved": "12%"}, "Young's modulus": {"bar": "missed, with an error in a change of 21% (23% among films), against a bar of 11% and 64% for predicting no change", "least_change_taken_as_resolved": "26%"}, "refractive index": {"bar": "missed, with an error in a change of 4.1% among films, against a bar of 3.5% and 19% for predicting no change", "least_change_taken_as_resolved": "7%"}, "dielectric constant κ": {"bar": "missed, with an error in a change of 37% (45% among films), against a bar of 15% and 90% for predicting no change", "least_change_taken_as_resolved": "45%"}, "Tauc gap": {"bar": "missed, with an error in a change of 23%, against a bar of 9% and 39% for predicting no change", "least_change_taken_as_resolved": "26%"}, "mean bond length": {"bar": "missed, with an error in a change of 2.7% among films, against a bar of 2% and 22% for predicting no change", "least_change_taken_as_resolved": "4%"}, "mean coordination number": {"bar": "missed, with an error in a change of 13% (15% among films), against a bar of 10% and 69% for predicting no change", "least_change_taken_as_resolved": "17%"}}}, "atoms_in_the_cell": {"O": 67, "P": 6, "Si": 26}, "density_g_per_cm3": 2.234, "youngs_modulus_gpa": 50.732, "mean_coordination": 4.062, "mean_bond_length_angstrom": 1.613, "formation_energy_ev_per_atom": -2.778, "static_dielectric_constant": 3.893, "refractive_index": 1.466, "tauc_gap_ev": 7.842, "bulk_modulus_gpa": 29.787, "shear_modulus_gpa": 20.858, "electronic_dielectric_constant": 2.126, "hse06_gap_between_levels_at_gamma_ev": 6.407, "failures": [], "structure_from_the_learned_potential": {"cubic_cell_side_angstrom": 11.403, "positions_angstrom": {"O": [[3.555, 4.721, 10.908], [7.733, 4.898, 7.581], [7.08, 10.556, 0.307], [7.647, 11.041, 4.573], [5.22, 0.094, 7.744], [0.87, 5.663, 1.452], [6.576, 2.045, 4.995], [2.928, 9.465, 5.687], [8.914, 4.001, 0.674], [5.367, 6.648, 0.21], [2.132, 7.389, 7.08], [1.539, 1.791, 7.845], [3.494, 9.394, 8.129], [0.878, 9.712, 7.317], [1.18, 5.675, 9.09], [4.221, 6.68, 9.292], [2.943, 4.455, 2.423], [0.053, 2.91, 5.976], [1.172, 8.247, 1.645], [7.724, 5.83, 10.625], [2.457, 1.963, 3.003], [6.893, 9.153, 2.96], [1.152, 5.102, 6.323], [5.078, 9.885, 4.579], [2.416, 3.097, 5.283], [1.811, 2.469, 10.399], [3.207, 8.777, 3.331], [6.684, 2.696, 0.699], [3.632, 5.008, 7.458], [4.933, 2.918, 3.062], [10.235, 5.098, 9.979], [9.051, 2.011, 4.803], [7.927, 3.197, 2.856], [6.886, 5.086, 1.577], [7.79, 0.65, 6.885], [1.427, 0.755, 5.404], [3.731, 2.515, 0.762], [1.996, 6.599, 3.597], [9.694, 9.722, 8.129], [0.75, 4.427, 3.994], [2.922, 11.119, 3.807], [11.041, 6.832, 7.786], [10.123, 7.047, 4.831], [7.605, 6.296, 5.492], [6.43, 2.476, 7.977], [10.802, 0.424, 6.971], [8.218, 6.678, 3.146], [9.281, 4.514, 4.445], [4.168, 1.375, 5.053], [5.744, 0.404, 3.065], [10.168, 9.632, 5.584], [7.685, 7.703, 1.01], [0.596, 8.785, 4.087], [7.547, 9.249, 9.57], [9.488, 8.882, 3.039], [10.454, 2.809, 2.884], [0.28, 7.263, 10.778], [9.626, 7.551, 9.669], [2.986, 0.149, 9.292], [8.021, 7.678, 7.605], [5.264, 10.169, 9.957], [7.179, 0.307, 9.429], [2.818, 7.089, 0.144], [5.682, 6.522, 7.303], [3.914, 2.538, 9.359], [5.654, 4.708, 9.025], [8.1, 3.489, 9.662]], "P": [[1.142, 3.892, 5.401], [9.293, 3.119, 3.691], [3.547, 9.874, 4.36], [6.808, 10.428, 10.29], [4.702, 5.668, 8.196], [7.533, 3.662, 1.372]], "Si": [[8.841, 6.098, 4.499], [8.836, 4.634, 10.545], [2.302, 8.974, 7.125], [8.104, 8.167, 2.504], [6.398, 10.472, 3.706], [6.63, 0.886, 8.005], [8.789, 8.524, 8.762], [3.512, 2.955, 2.282], [3.287, 3.159, 10.76], [4.242, 10.672, 8.776], [1.141, 6.19, 7.576], [6.982, 3.851, 8.571], [2.637, 1.349, 4.498], [2.504, 1.691, 9.126], [3.99, 6.261, 10.863], [1.705, 8.112, 3.144], [10.742, 10.182, 7.005], [7.3, 6.367, 7.055], [7.812, 1.073, 5.331], [1.61, 5.235, 2.829], [5.36, 1.701, 4.011], [10.413, 8.597, 4.369], [6.918, 6.361, 0.509], [1.257, 7.019, 0.572], [10.974, 6.504, 9.48], [0.59, 1.441, 6.594]]}}, "structure_relaxed_by_dft": {"cubic_cell_side_angstrom": 11.39, "positions_angstrom": {"O": [[3.539, 4.724, 10.895], [7.716, 4.896, 7.57], [7.057, 10.544, 0.321], [7.641, 11.027, 4.574], [5.215, 0.078, 7.733], [0.852, 5.663, 1.452], [6.583, 2.049, 4.999], [2.94, 9.484, 5.69], [8.905, 3.989, 0.67], [5.361, 6.64, 0.202], [2.126, 7.386, 7.041], [1.53, 1.787, 7.839], [3.478, 9.374, 8.132], [0.871, 9.709, 7.304], [1.194, 5.676, 9.076], [4.212, 6.675, 9.274], [2.937, 4.455, 2.407], [0.053, 2.911, 5.96], [1.16, 8.242, 1.649], [7.714, 5.807, 10.605], [2.461, 1.966, 2.998], [6.898, 9.14, 2.952], [1.154, 5.091, 6.309], [5.075, 9.873, 4.56], [2.421, 3.097, 5.282], [1.804, 2.465, 10.404], [3.204, 8.763, 3.34], [6.681, 2.677, 0.715], [3.602, 5.009, 7.453], [4.931, 2.932, 3.077], [10.228, 5.077, 9.953], [9.052, 2.008, 4.792], [7.933, 3.2, 2.854], [6.881, 5.073, 1.571], [7.794, 0.646, 6.888], [1.43, 0.757, 5.4], [3.75, 2.519, 0.758], [1.986, 6.59, 3.594], [9.678, 9.712, 8.13], [0.749, 4.417, 3.99], [2.93, 11.108, 3.797], [11.026, 6.815, 7.766], [10.124, 7.034, 4.824], [7.6, 6.296, 5.479], [6.412, 2.466, 7.962], [10.774, 0.43, 6.955], [8.225, 6.66, 3.13], [9.278, 4.502, 4.447], [4.17, 1.371, 5.059], [5.748, 0.417, 3.063], [10.141, 9.622, 5.582], [7.689, 7.686, 0.999], [0.607, 8.783, 4.104], [7.536, 9.24, 9.579], [9.493, 8.867, 3.031], [10.456, 2.813, 2.88], [0.27, 7.256, 10.761], [9.604, 7.526, 9.651], [2.987, 0.154, 9.286], [7.982, 7.679, 7.606], [5.257, 10.147, 9.952], [7.161, 0.3, 9.429], [2.808, 7.093, 0.145], [5.657, 6.5, 7.279], [3.902, 2.546, 9.342], [5.633, 4.701, 9.004], [8.084, 3.472, 9.643]], "P": [[1.147, 3.887, 5.393], [9.296, 3.115, 3.686], [3.548, 9.866, 4.355], [6.793, 10.413, 10.293], [4.682, 5.66, 8.18], [7.529, 3.65, 1.374]], "Si": [[8.84, 6.087, 4.491], [8.831, 4.612, 10.525], [2.296, 8.971, 7.109], [8.106, 8.153, 2.495], [6.398, 10.462, 3.692], [6.622, 0.876, 7.999], [8.768, 8.516, 8.76], [3.52, 2.957, 2.278], [3.282, 3.16, 10.75], [4.235, 10.649, 8.772], [1.149, 6.182, 7.556], [6.964, 3.842, 8.553], [2.641, 1.343, 4.491], [2.491, 1.69, 9.123], [3.978, 6.263, 10.849], [1.702, 8.107, 3.146], [10.718, 10.174, 7.0], [7.279, 6.366, 7.039], [7.816, 1.069, 5.33], [1.603, 5.226, 2.823], [5.363, 1.709, 4.017], [10.407, 8.59, 4.37], [6.911, 6.349, 0.502], [1.245, 7.018, 0.573], [10.963, 6.491, 9.46], [0.58, 1.442, 6.586]]}}, "run_times": ["melt and quench on the learned potential PET-MAD-S 1.6, 6 runs (99 atoms): 4,396 to 11,660 s each on 4 vCPUs (AMD EPYC, Intel Xeon).", "r²SCAN+rVV10 relaxation in VASP, 6 runs (99 atoms): 253 to 893 s each on 16 vCPUs (AMD EPYC, Intel Xeon).", "r²SCAN response to a field in VASP, 4 runs (99 atoms): 623 to 1,872 s each on 16 vCPUs (AMD EPYC, Intel Xeon).", "r²SCAN response to a field in VASP (again, by damped steps, as the Born charges had missed their sum rule), 4 runs (99 atoms): 1,149 to 2,749 s each on 16 vCPUs (AMD EPYC, Intel Xeon).", "r²SCAN+rVV10 force constants in VASP, 4 runs (99 atoms): 405 to 926 s each on 16 vCPUs (AMD EPYC, Intel Xeon).", "r²SCAN+rVV10 elastic constants in VASP, 6 runs (99 atoms): 726 to 920 s each on 16 vCPUs (AMD EPYC, Intel Xeon).", "HSE06 levels in VASP, 4 runs (99 atoms): 120 to 220 s each on 16 vCPUs (AMD EPYC, Intel Xeon).", "r²SCAN optical spectrum in VASP, 4 runs (99 atoms): 397 to 536 s each on 16 vCPUs (AMD EPYC, Intel Xeon)."]}